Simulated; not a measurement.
{"formula": "Ag4SnSe5", "space_group": "I4/m", "property": "relaxed structure and formation energy", "method": {"name": "r²SCAN", "program": "dft", "known_error": "On compounds other than oxides and halides in our tests, it missed measured formation enthalpies by 0.06 eV per atom and volumes by 1.6% on average. Its competing phases and elements may have used any of our builds. Put on one zero, their energies agreed within 0.13 meV per atom in nine of ten, but about one magnetic run in fifty ended in another state."}, "notes": ["A learned potential took the relaxation's first steps, and DFT finished it. No distortion of lower symmetry was looked for, except any that an order of spins or orbitals brings, so the crystal may be unstable against one.", "The values with spin–orbit coupling rest on a further run, with no atom moved. All the others leave it out.", "The hull is built from a list of measured and predicted phases of these elements, in the same method. Most of those were relaxed by a learned potential and then loosely by DFT, which in a few left the potential's cell as it was.", "In our tests the cohesive energies of 22 transition metals missed by 0.4 eV per atom on average, and a compound carries its elements' errors in proportion.", "The states at the Fermi level are averaged over about 0.1 eV.", "A label such as Se1 counts that element's sites, in the structure's order.", "The formation energy is relative to fcc Ag, grey Sn and trigonal Se.", "Our list of phases has no other structure of this formula, so none was compared."], "structure": {"cell": {"a": 8.873, "c": 5.532}, "sites": [["Ag", "8h", 0.2085, 0.3911, 0], ["Sn", "2a", 0, 0, 0], ["Se", "2b", 0, 0, 0.5], ["Se", "8h", 0.0771, 0.7079, 0]], "relaxed_in": "r²SCAN", "before_relaxation": {"source": "a calculated one from the Alexandria database", "space_group": "I4/m", "cell": {"a": 8.924, "c": 5.579}, "sites": [["Ag", "8h", 0.2079, 0.3917, 0], ["Sn", "2a", 0, 0, 0], ["Se", "2b", 0, 0, 0.5], ["Se", "8h", 0.0792, 0.704, 0]]}}, "values": {"formation_energy_eV_per_atom": -0.193, "energy_above_hull_meV_per_atom": 32, "cohesive_energy_eV_per_atom": 2.93, "band_gap_eV": 0.0, "states_at_fermi_level_per_eV_per_atom": 0.32, "unenhanced_sommerfeld_coefficient_mJ_per_K2_per_mol_of_atoms": 0.74, "density_g_per_cm3": 7.21, "volume_Å3_per_atom": 21.78, "magnetic_order": "none", "formation_energy_with_spin_orbit_eV_per_atom": -0.19, "band_gap_with_spin_orbit_eV": 0.0, "states_at_fermi_level_with_spin_orbit_per_eV_per_atom": 0.32, "dimensions_of_bonding": 3, "is_polar": false, "nearest_neighbours_Å": {"Ag–Se": 2.68, "Sn–Se": 2.68}, "neighbours": {"Ag": "6 Se at 2.68 to 3.04 Å [AgSe₆ octahedron, uneven bonds, angles 85 to 96°]", "Sn": "6 Se (4 at 2.68 and 2 at 2.77 Å) [SnSe₆ octahedron]", "Se1": "4 Ag at 2.76 Å and 2 Sn at 2.77 Å", "Se2": "1 Sn at 2.68 Å and 5 Ag at 2.68 to 3.04 Å"}, "shortest_distances_of_other_pairs_Å": {"Ag–Ag": 3.8, "Ag–Sn": 3.91}, "lowest_mixture_of_other_formulas": [{"formula": "Ag8SnSe6", "space_group": "Pmn2_1", "share_of_atoms": 0.625, "formation_energy_eV_per_atom": -0.212, "structure_is_from": "the Materials Project"}, {"formula": "AgSe2", "space_group": "Pnnm", "share_of_atoms": 0.2, "formation_energy_eV_per_atom": -0.088, "structure_is_by_analogy": true}, {"formula": "SnSe2", "space_group": "P-3m1", "share_of_atoms": 0.175, "formation_energy_eV_per_atom": -0.426, "structure_is_from": "the Materials Project"}], "energy_above_that_mixture_meV_per_atom": 32}, "notes_on_the_results": {"notes": ["Through its 6 Se, Ag shares edges with 9 Ag and 3 Sn, and corners with 5 Ag (Ag–Se–Ag 168 to 180°) and 1 Sn. Through its 6 Se, Sn shares edges with 12 Ag, and corners with 4 Ag and 2 Sn (Sn–Se–Sn 180°).", "The relaxed crystal is itself among the listed phases, one from Alexandria.", "No lower state came from starting with parallel spins."]}, "run_times": {"relaxation_and_ground_state": ["The learned potential PET-MAD, first guess at the structure, which DFT may not use (10 atoms): 12 s on 4 vCPUs (AMD EPYC).", "r²SCAN single point, 4 runs (10 atoms): from 5 s (160 k-points, light settings) to 15 s (384 k-points) on 4 vCPUs, summing to 42 s.", "r²SCAN single point (10 atoms, 160 k-points, spin-polarised, light settings): 6 s on 16 vCPUs (AMD EPYC).", "r²SCAN relaxation (10 atoms, 180 k-points, 6 steps): 27 s on 4 vCPUs (Intel Xeon).", "r²SCAN single point with band energies (10 atoms, 256 k-points, bands at 191 k-points): 29 s on 4 vCPUs (AMD EPYC 9R45).", "r²SCAN single point with density of states (10 atoms, 6×6×6 k-mesh, 12×12×12 k-mesh for the density of states): 28 s on 4 vCPUs (Intel Xeon 6975P-C).", "r²SCAN+SOC single point with density of states (10 atoms, 6×6×6 k-mesh, 12×12×12 k-mesh for the density of states): 5 s on one H100 GPU.", "Together these used 11 vCPU-minutes and 5 s of an H100."]}}